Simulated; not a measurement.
{"formula": "Sc2Mo", "space_group": "C2/m", "property": "relaxed structure and formation energy", "method": {"name": "r²SCAN", "program": "dft", "known_error": "On alloys and other crystals with few anions or none in our tests, it missed measured formation enthalpies by 0.05 eV per atom and volumes by 1.5% on average. Its competing phases and elements may have used any of our builds. Put on one zero, their energies agreed within 0.13 meV per atom in nine of ten, but about one magnetic run in fifty ended in another state."}, "notes": ["A learned potential took the relaxation's first steps, and DFT finished it. No distortion of lower symmetry was looked for, except any that an order of spins or orbitals brings, so the crystal may be unstable against one.", "The hull is built from a list of measured and predicted phases of these elements, in the same method. Most of those were relaxed by a learned potential and then loosely by DFT, which in a few left the potential's cell as it was.", "In our tests the cohesive energies of 22 transition metals missed by 0.4 eV per atom on average, and a compound carries its elements' errors in proportion.", "The states at the Fermi level are averaged over about 0.1 eV.", "A label such as Sc1 counts that element's sites, in the structure's order.", "The formation energy is relative to hcp Sc (ferromagnetic in r²SCAN, unlike the real metal; the moments lower that metal by about 40 meV per Sc atom) and bcc Mo.", "r²SCAN can give a metal moments that are too large, or that the real one lacks, and can choose the wrong order."], "caution": "Some of these results are doubtful; see the notes after them.", "structure": {"cell": {"a": 10.902, "b": 3.335, "c": 7.426, "beta": 110.28}, "sites": [["Sc", "4i", 0.012, 0, 0.2137], ["Sc", "4i", 0.3294, 0, 0.3836], ["Mo", "4i", 0.3135, 0, 0.9424]], "relaxed_in": "r²SCAN", "before_relaxation": {"source": "a calculated one from the Alexandria database", "space_group": "C2/m", "cell": {"a": 10.853, "b": 3.321, "c": 7.456, "beta": 110.35}, "sites": [["Sc", "4i", 0.013, 0, 0.2136], ["Sc", "4i", 0.3289, 0, 0.3813], ["Mo", "4i", 0.3155, 0, 0.9409]]}}, "values": {"formation_energy_eV_per_atom": 0.056, "energy_above_hull_meV_per_atom": 56, "cohesive_energy_eV_per_atom": 4.51, "band_gap_eV": 0.0, "states_at_fermi_level_per_eV_per_atom": 0.82, "unenhanced_sommerfeld_coefficient_mJ_per_K2_per_mol_of_atoms": 1.94, "density_g_per_cm3": 4.87, "volume_Å3_per_atom": 21.1, "magnetic_order": "ferromagnetic", "kind_of_order_is_decided_in_this_method": false, "net_moment_μB_per_formula_unit": 0.58, "dimensions_of_bonding": 3, "is_polar": false, "nearest_neighbours_Å": {"Mo–Mo": 2.5, "Sc–Mo": 2.91}, "neighbours": {"Sc1": "5 Mo (2 at 2.92, 2 at 3.05 and 1 at 3.33 Å) and 8 Sc at 3.09 to 3.34 Å", "Sc2": "3 Mo (2 at 2.91 and 1 at 3.22 Å) and 10 Sc at 3.17 to 3.52 Å", "Mo": "4 Mo (2 at 2.50 and 2 at 3.33 Å, the nearest two 84° apart) and 8 Sc at 2.91 to 3.33 Å [distorted anticuboctahedron]"}, "lowest_mixture_of_other_formulas": [{"formula": "Sc", "share_of_atoms": 0.667}, {"formula": "Mo", "share_of_atoms": 0.333}], "energy_above_that_mixture_meV_per_atom": 56}, "notes_on_the_results": {"notes": ["Another structure of this formula, one from Alexandria in space group P4/nmm, lies 11 meV per atom below the crystal. That structure has a formation energy of 0.045 eV per atom and 21.3 Å³ per atom, and is listed with 6 atoms in its primitive cell. On its own mesh of k-points, that structure's gap is zero in r²SCAN.", "The magnetic order is undecided, since the lowest states are too close to rank with confidence."]}, "run_times": {"relaxation_and_ground_state": ["The learned potential PET-MAD, first guess at the structure, which DFT may not use (6 atoms): 14 s on 4 vCPUs (AMD EPYC).", "r²SCAN single point, 5 runs (6 atoms): from 12 s (288 k-points, light settings) to 81 s (288 k-points, spin-polarised, light settings) on 4 vCPUs (AMD EPYC), summing to 2.4 min.", "r²SCAN single point, 12 runs (spin-polarised): from 13 s to 51 s (both of those: 12 atoms, 144 k-points, light settings) on 16 vCPUs (AMD EPYC), summing to 5.5 min.", "r²SCAN relaxation, 2 runs (spin-polarised, 6 steps): 23 s (6 atoms, 288 k-points) and 36 s (12 atoms, 144 k-points) on 16 vCPUs (AMD EPYC).", "r²SCAN single point with band energies (6 atoms, 800 k-points, bands at 488 k-points, spin-polarised): 23 s on 16 vCPUs (AMD EPYC).", "Together these used 2.0 vCPU-hours."]}}